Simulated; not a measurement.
{"formula": "ZnIn2S4", "space_group": "R3m", "property": "second-order optical susceptibility", "method": {"name": "r²SCAN perturbation theory to third order, for the electrons at low frequency with the ions held, on the structure from r²SCAN+rVV10", "program": "The DFT code, with our own scripts for the figures over directions", "known_error": "The error of these figures isn't known, since our tests against measurement counted no such run."}, "notes": ["The response has local fields but no excitons, and keeps r²SCAN's own gap, which is about 0.6 eV on its k-mesh, though a mesh can miss the band edges.", "The remaining notes are on the crystal's structure and ground state.", "A real form can lie above another if it is made at high pressure or temperature. DFT can also misrank two forms, as r²SCAN puts rutile above anatase, and hcp Co above bcc."], "caution": "Some of these results are doubtful; see the notes after them.", "structure": {"cell": {"a": 3.875, "c": 73.333}, "sites": [["Zn", "3a", 0, 0, 0], ["Zn", "3a", 0, 0, 0.1668], ["In", "3a", 0, 0, 0.2814], ["In", "3a", 0, 0, 0.448], ["In", "3a", 0, 0, 0.5606], ["In", "3a", 0, 0, 0.7272], ["S", "3a", 0, 0, 0.0461], ["S", "3a", 0, 0, 0.1317], ["S", "3a", 0, 0, 0.2129], ["S", "3a", 0, 0, 0.5071], ["S", "3a", 0, 0, 0.5939], ["S", "3a", 0, 0, 0.6737], ["S", "3a", 0, 0, 0.7605], ["S", "3a", 0, 0, 0.9652]], "relaxed_in": "r²SCAN+rVV10", "starting_structure": "a measured one from the Crystallography Open Database"}, "values": {"powder_d_pm_per_V": null, "largest_d_with_pump_and_harmonic_polarised_alike_pm_per_V": null}, "ground_state": {"method": "r²SCAN+rVV10", "program": "dft", "energy_above_hull_meV_per_atom": 78, "magnetic_order": "none"}, "notes_on_the_results": {"notes": ["This run failed a check, so its figures are only in these notes, as calculated, and aren't given as values. In r²SCAN+rVV10 the least direct gap is only 0.55 eV, under our limit of 0.7 eV, below which a response of third order depends strongly on the gap, and may not be converged.", "d = χ⁽²⁾/2 in pm/V, with x along a and z along c: d₃₃ = −83.2, d₃₁ = −37.2, d₂₂ = +4.15, and symmetry gives the rest.", "Kurtz and Perry's root mean square over orientations, as for a powder, is 58.0 pm/V. With the pump and its harmonic polarised alike, d reaches 83.2 pm/V, along c.", "The electrons' refractive index at low frequency is 2.580 for light polarised across c and 2.700 along it. Miller's ratio, the powder's d over the cube of the mean susceptibility of 5.87, is 0.287 pm/V. The run bounds its own numerical error at 0.18 pm/V in an entry of d.", "The remaining notes are on the crystal's structure and ground state.", "The crystal's relaxation moved far from the starting structure.", "The crystal lies 78 meV per atom above another structure of this formula, one from the Materials Project in space group Fd-3m.", "At its size, the gap in r²SCAN+rVV10 is typically 20 to 40% too narrow, by our tests, and can be under half the real one."]}, "run_times": {"this_property": ["r²SCAN DFPT Raman tensors and χ⁽²⁾ with their ground state (14 atoms, 49 k-points, 392-point k-mesh for the density and further k-points of its own for the field's response): 31 min on 16 vCPUs (Intel Xeon)."]}}